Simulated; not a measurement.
{"formula": "HfSi", "space_group": "Pnma", "property": "dilute substitutional solute", "of": {"solute": "Cu"}, "method": {"name": "r²SCAN supercell, relaxed in a fixed cell and corrected for its strain", "program": "dft", "known_error": "In pure non-magnetic metals, plain r²SCAN missed 22 measured heats of solution by 0.13 eV on average and up to 0.5, 32 changes of volume by 0.6 Å³ and up to 3.8, with transition metals' the worst, and 18 bindings with a vacancy by 0.07 eV and up to 0.2, and all three heats at saturation were 0.3 to 0.7 eV too high; no compound was checked."}, "notes": ["One atom of Cu took the place of one of Si or Hf in a supercell of 48 atoms that repeats every 9.4 Å, and the atoms were relaxed in the fixed cell. Each of two unlike sites was calculated.", "The values leave out spin–orbit coupling."], "structure": {"cell": {"a": 6.868, "b": 3.772, "c": 5.226}, "sites": [["Hf", "4c", 0.1755, 0.25, 0.1257], ["Si", "4c", 0.043, 0.25, 0.6392]], "relaxed_in": "r²SCAN", "starting_structure": "a measured one from the Crystallography Open Database"}, "values": {"replaces": "Si", "heat_of_solution_from_its_element_eV": -0.11, "chemical_potential_of_the_replaced_atom_for_that_heat_from_its_element_eV": -0.93, "heat_of_solution_at_saturation_eV": 0.17, "change_of_volume_Å3_per_solute_atom": 1.0}, "ground_state": {"method": "r²SCAN", "program": "dft", "energy_above_hull_meV_per_atom": 0, "magnetic_order": "none"}, "notes_on_the_results": {"notes": ["Its heat of solution on Si is −0.11 eV, counted from fcc Cu (space group Fm-3m), so dissolving it gives off heat. That is for the growth of the host that favours the solute most, with a chemical potential, counted from the element at 0 K, of −0.93 eV for Si, in equilibrium with solid Hf₃Si₂ from the Materials Project. The heat would be 1.72 eV on Hf, in the growth that favours each. So those differences needn't be site preferences. The Cu prefers the site of Si to that of Hf by 2.76 eV where the host is grown poorest in Si, and the site of Si to that of Hf by 0.90 eV where it is poorest in Hf. At saturation the heat on Si is 0.17 eV, with chemical potentials, counted from the elements at 0 K, of −0.28 eV for Cu and −0.93 eV for Si, in equilibrium with solid Hf₄CuSi₄ from the Materials Project and solid Hf₃Si₂ from the Materials Project. The higher the heat at saturation, the less dissolves.", "With the Cu on Si, relaxing moves the nearest atoms: 2 Si by 0.07 Å inwards; 7 Hf by 0.01 Å outwards on average. The Cu ends 0.08 Å off the site, and as nearest neighbours has 2 Si at 2.34 Å and 7 Hf at 2.71 to 2.85 Å. By the cell's stress and the host's bulk modulus, each atom of Cu would swell the crystal by 1.0 Å³, or 6% of a mean atom's volume. The Cu has next to no moment.", "On Hf the Cu would change the volume by −0.9 Å³, ends 0.75 Å off the site, and has 4 Si at 2.41 to 2.87 Å and 2 Hf at 2.84 Å.", "No site between the atoms was calculated. Each cell was relaxed again after the Cu had been pushed 0.3 Å off its place, so that no symmetry could hold it. That gained no more than 0.02 eV. A lower form may still have been missed. Zero-point motion and the entropy of vibrations are left out."]}, "run_times": {"this_property": ["Choice of a supercell: 3 s on 16 vCPUs (AMD EPYC).", "r²SCAN single point (8 atoms, 1,080 k-points): 1.8 min on 16 vCPUs (AMD EPYC).", "r²SCAN single point, 2 runs (8 atoms, 1,080 k-points): 80 s to 3.5 min each on 4 vCPUs (Intel Xeon).", "r²SCAN relaxation in a fixed cell, 6 runs (48 atoms, 24 k-points): from 54 s (4 steps) to 2.5 min (11 steps) on 16 vCPUs (AMD EPYC), summing to 8.1 min.", "r²SCAN single point, 4 runs (48 atoms): from 91 s (24 k-points, spin-polarised) to 4.0 min (180 k-points) on 16 vCPUs (AMD EPYC), summing to 10 min.", "Together these used 5.8 vCPU-hours.", "Its runs, timed or not, include those on the perfect crystal, but not any shared ones behind its elements' energies and its competing phases."]}}